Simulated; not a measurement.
{"subject": "A step of wet etching: the Si–Ge bond of SiH(GeH₃)F–GeH₃, attacked in water by F⁻, with 3 further water molecules", "context": "The cluster is a free molecule that stands for one site of SiGe, with no lattice to hold it. The etchant is met in ammonium fluoride and buffered HF. Clusters and etchants are crossed systematically, so this needn't be a workable etch, and one step's rate isn't a film's etch rate.", "cluster_smiles": "F[SiH:1]([GeH3])[GeH3:2]", "etchant_smiles": "[F-:3]", "numbered_atoms": "1 is the centre, 2 leaves it, and 3 or an atom like it attacks. Protons on N, O, S and halogens are free to move, so the names are of the starting forms.", "total_charge": -1, "method": {"search": "A learned potential (OrbMol-v2), with a correction for the solvent that we fitted to DFT, searched at random for the complexes, intermediates and saddles, with protons passing directly or by way of the other molecules. It kept only paths on which the named etchant breaks the named bond, though a water may bind the centre too, and which leave the cluster's other bonds whole. So an attack by another of the molecules, on another bond or on a capping group may be faster. Most of that search ran on a quicker network that we taught to copy the potential, which then refined the lowest. All structures are closed shells, so no path by way of radicals, or of the solid's own electrons and holes, was searched.", "structures_and_vibrations": "B3LYP-D4 in PySCF, in a C-PCM continuum of water with SMD's radii (but at least 2 Å for metals), then converged the lowest candidates, followed each saddle downhill to both its ends by relaxations in short steps, and gave the vibrations, by differences of its forces. Its basis is def2-SVP on H to F, and def2-TZVP on heavier atoms without the main groups' f functions, with diffuse functions on N, chalcogens and halogens. Every structure, vibration and energy here is from DFT or beyond. ", "energies": "Final energies are single points by PySCF, in the def2-TZVPD basis with density fitting, in SMD's continuum of water at 25 °C, with SMD18's radii for Br and I and at least 2 Å for each metal. Elements past Kr have def2's scalar-relativistic core potentials, and there is no other relativity, no spin–orbit coupling and no counterpoise correction. The second continuum is C-PCM, with 1.2 times the van der Waals radii (1.32 Å for H, and at least 2.4 Å for metals) and no surface tensions. The values in a vacuum are on the same structures. There most ions with two or more negative charges don't bind their last electrons, which only the basis holds in. CCSD(T) is a composite estimate of its basis limit in a vacuum, with ωB97M-V's solvation energy added: Hartree–Fock in quadruple zeta, MP2's correlation extrapolated from triple and quadruple zeta (both by PySCF), and Psi4's DLPNO-CCSD(T) less its local MP2 in triple zeta, with its normal cut-offs, but for a tight one on pairs and looser ones on triples. The bases are jun-cc-pV(n+d)Z for H, B to F and Al to Cl, cc-pwCVnZ for the d block, and aug-cc-pwCVnZ less its highest diffuse shell for the heavier p block, with core potentials from Cu on. The d block's outer cores and the heavier p block's d shells are correlated, and other cores are frozen. On 14 small reactions of ours, the local approximation was 0.014 eV (0.6% of their mean size) from canonical CCSD(T) on average, and at most 0.04 eV (3%), and bound every complex a little too weakly.", "charges_and_bond_orders": "Charges, Wiberg's bond orders (both in intrinsic atomic orbitals) and frontier levels are ωB97M-V's in SMD. Atoms are numbered by their lines in that point's own structure, and angles are in degrees.", "free_energies": "A free energy adds to each method's energy the zero-point and thermal terms of a rigid rotor and harmonic oscillator, with Grimme's free-rotor entropy for soft modes, at 1 mol/L. Each state is the lowest arrangement that was found for it, with no symmetry number or entropy of conformers, so values are for one bond. Changes of conformer and of hydrogen bonds, the moves of protons away from an intermediate's centre or within the reactants' and products' complexes, and a metal's uptake of water are all taken to be fast.", "barriers_and_rates": "The barrier is the largest rise in free energy along the path, from the separate reactants, their complex, or any intermediate that is reached before that rise's top. B3LYP-D4, with estimated thermal terms, judges which minima off the path are so reached. But where such a minimum seemed deep enough to raise the barrier, and its way in lay within about 30 kJ/mol of that top, ωB97M-V at 25 °C settles it for all methods. Every method's barrier is along the path that is lowest by ωB97M-V, which needn't be its own lowest. Rates are Eyring's, with no tunnelling or recrossing. The continuum is that of pure water at 25 °C at every temperature, which is a rough stand-in for a hot or concentrated bath, and its own entropy is counted in the energy. Bringing molecules together costs a gas's entropy here, so a barrier from the separate reactants probably grows too fast with temperature, by roughly 15 kJ/mol in 100 K, and these rates give no reliable activation energy."}, "known_errors": "These calculations missed their check against measurements, in every method. On 31 measured rates of molecules in water, ωB97M-V's barriers are 13 kJ/mol (17%) off on average, which is over a hundredfold in rate. It orders 49 of 53 clearly different pairs of molecules' rates rightly, but its differences are about as far off as the measured ones are large. Against 19 etch rates of Si, Ge and their compounds, each taken as one site's barrier, it's 27 kJ/mol (30%) off, and orders only 16 of 21 clear pairs rightly, so it doesn't predict selectivities. Its 22 activation energies are 30 kJ/mol (51%) too low on average. No molecule tested an oxidation, fluoride's attack on Si, or any bond of Si or Ge but Si–O, and nothing tested HfO₂, ZrO₂, a low-k film or any III–V compound but AlN. For bonds of Ge, ωB97M-V rightly makes SiGe slower than Si in TMAH, but with a barrier 40 kJ/mol (46%) too high. That of Ge in H₂O₂ is 57 (83%) too high, which wrongly makes it slower than Si there, though it really etches far faster. In our own tests, three new searches in place of the one, with an earlier and less thorough way of following them up, moved 102 barriers by 4 kJ/mol (6%) on average, 13 of them by over 10, and by at most 26. Converging and vibrating the structures again in a triple-zeta basis on every atom moved 21 smaller cases' barriers by 1.2 kJ/mol (1.4%) on average, and by at most 4. The forces leave out the grid's response. Adding it, on a finer grid, moved 34 structures' free energies by 0.3 kJ/mol on average (0.4% of a typical barrier), and by at most 3.", "separate_reactants": {"about": "The zero of every level is the cluster alone at 1 mol/L, and the etchant together with its waters at 1 mol/L, each in the continuum.", "cluster": {"centre": "Si2", "centre's_charge": 0.81, "centre's_neighbours": [{"atoms": "Si2–Ge4", "group": "GeH₃, which leaves", "length_ang": 2.393, "bond_order": 0.97, "charge": 0.21}, {"atoms": "Si2–F1", "group": "F", "length_ang": 1.648, "bond_order": 0.59, "charge": -0.6, "hydrogen_bonds_accepted": 0, "angle_from_the_leaving_atom": 108}, {"atoms": "Si2–Ge3", "group": "GeH₃", "length_ang": 2.392, "bond_order": 0.97, "charge": 0.21, "angle_from_the_leaving_atom": 114}, {"atoms": "Si2–H5", "group": "H", "length_ang": 1.486, "bond_order": 0.92, "charge": -0.15, "angle_from_the_leaving_atom": 111}], "highest_filled_eV": -9.451, "lowest_empty_eV": 0.925}, "etchant_with_its_waters": {"molecules": "F⁻ + 3 H₂O", "highest_filled_eV": -11.043, "imaginary_modes_counted_as_real_per_cm": ["44i"]}}, "mechanism": "associative: the centre takes a new group, and the bond breaks afterwards", "lowest_path_found": [{"point": "the reactants' complex", "molecules": "Ge₂SiH₇F + F⁻ + 3 H₂O", "free_energy_at_25_C_kJ_per_mol": {"ωB97M-V": 30.7, "PBE0-D3(BJ)": 35.0, "r²SCAN-D4": 32.3, "LC-ωPBE-D3(BJ)": 34.0, "ωB97M-V in C-PCM": 32.4}, "energy_without_thermal_terms_by_ωB97M-V_kJ_per_mol": -35.1, "centre": "Si2", "centre's_charge": 0.8, "centre's_neighbours": [{"atoms": "Si2–Ge4", "group": "GeH₃, which leaves", "length_ang": 2.389, "bond_order": 0.97, "charge": 0.21}, {"atoms": "Si2–F1", "group": "F", "length_ang": 1.672, "bond_order": 0.54, "charge": -0.62, "hydrogen_bonds_accepted": 0, "angle_from_the_leaving_atom": 103}, {"atoms": "Si2–Ge3", "group": "GeH₃", "length_ang": 2.387, "bond_order": 0.96, "charge": 0.22, "angle_from_the_leaving_atom": 117}, {"atoms": "Si2–H9", "group": "H", "length_ang": 1.478, "bond_order": 0.92, "charge": -0.15, "angle_from_the_leaving_atom": 114}]}, {"point": "held point 1", "what": "No lower saddle was found for this part, in which Si2–F5 forms. In its place this is the structure relaxed with Si2–F5 held apart, from which DFT falls to the bonded side when it's let go.", "force_left_on_that_bond_eV_per_ang": 0.12, "free_energy_at_25_C_kJ_per_mol": {"ωB97M-V": 30.7, "PBE0-D3(BJ)": 32.2, "r²SCAN-D4": 30.3, "LC-ωPBE-D3(BJ)": 31.9, "ωB97M-V in C-PCM": 40.5}, "energy_without_thermal_terms_by_ωB97M-V_kJ_per_mol": -29.1, "note": "By ωB97M-V, with the thermal terms, it lies under a neighbouring minimum, and so is no barrier from that side.", "centre": "Si2", "centre's_charge": 0.8, "centre's_neighbours": [{"atoms": "Si2–Ge4", "group": "GeH₃, which leaves", "length_ang": 2.395, "bond_order": 0.97, "charge": 0.21}, {"atoms": "Si2–F1", "group": "F", "length_ang": 1.654, "bond_order": 0.58, "charge": -0.6, "hydrogen_bonds_accepted": 0, "angle_from_the_leaving_atom": 106}, {"atoms": "Si2–Ge3", "group": "GeH₃", "length_ang": 2.394, "bond_order": 0.97, "charge": 0.2, "angle_from_the_leaving_atom": 114}, {"atoms": "Si2–F5", "group": "F", "length_ang": 3.276, "bond_order": 0, "charge": -0.69, "hydrogen_bonds_accepted": 3, "angle_from_the_leaving_atom": 80}, {"atoms": "Si2–H9", "group": "H", "length_ang": 1.481, "bond_order": 0.92, "charge": -0.14, "angle_from_the_leaving_atom": 113}]}, {"point": "intermediate 1", "what": "an adduct", "molecules": "Ge₂SiH₇F₂⁻ + 3 H₂O", "free_energy_at_25_C_kJ_per_mol": {"ωB97M-V": 1.4, "PBE0-D3(BJ)": 9.5, "r²SCAN-D4": 4.5, "LC-ωPBE-D3(BJ)": 9.9, "ωB97M-V in C-PCM": -3.6}, "energy_without_thermal_terms_by_ωB97M-V_kJ_per_mol": -65.4, "centre": "Si2", "centre's_charge": 0.88, "centre's_neighbours": [{"atoms": "Si2–Ge4", "group": "GeH₃, which leaves", "length_ang": 2.396, "bond_order": 0.94, "charge": 0.17}, {"atoms": "Si2–F1", "group": "F", "length_ang": 1.746, "bond_order": 0.45, "charge": -0.68, "hydrogen_bonds_accepted": 0, "angle_from_the_leaving_atom": 94}, {"atoms": "Si2–Ge3", "group": "GeH₃", "length_ang": 2.399, "bond_order": 0.94, "charge": 0.17, "angle_from_the_leaving_atom": 119}, {"atoms": "Si2–F5", "group": "F", "length_ang": 1.912, "bond_order": 0.32, "charge": -0.63, "hydrogen_bonds_accepted": 2, "angle_from_the_leaving_atom": 86}, {"atoms": "Si2–H9", "group": "H", "length_ang": 1.485, "bond_order": 0.91, "charge": -0.17, "angle_from_the_leaving_atom": 120}], "imaginary_modes_counted_as_real_per_cm": ["26i"]}, {"point": "saddle 1", "what": "Between the two ends of its descents, Si2–Ge4 breaks.", "unstable_mode_per_cm": "33i", "that_mode_mostly_changes": ["Si2–Ge4"], "free_energy_at_25_C_kJ_per_mol": {"ωB97M-V": 36.7, "PBE0-D3(BJ)": 51.6, "r²SCAN-D4": 41.9, "LC-ωPBE-D3(BJ)": 64.4, "ωB97M-V in C-PCM": 26.0}, "energy_without_thermal_terms_by_ωB97M-V_kJ_per_mol": -22.3, "centre": "Si2", "centre's_charge": 1.3, "centre's_neighbours": [{"atoms": "Si2–Ge4", "group": "GeH₃, which leaves", "length_ang": 3.476, "bond_order": 0.11, "charge": -0.39}, {"atoms": "Si2–F1", "group": "F", "length_ang": 1.631, "bond_order": 0.61, "charge": -0.59, "hydrogen_bonds_accepted": 0, "angle_from_the_leaving_atom": 74}, {"atoms": "Si2–Ge3", "group": "GeH₃", "length_ang": 2.383, "bond_order": 0.95, "charge": 0.18, "angle_from_the_leaving_atom": 79}, {"atoms": "Si2–F5", "group": "F", "length_ang": 1.641, "bond_order": 0.59, "charge": -0.59, "hydrogen_bonds_accepted": 0, "angle_from_the_leaving_atom": 173}, {"atoms": "Si2–H9", "group": "H", "length_ang": 1.467, "bond_order": 0.88, "charge": -0.17, "angle_from_the_leaving_atom": 75}]}, {"point": "intermediate 2", "what": "an intermediate with the bond broken and a new group on the centre", "molecules": "GeSiH₄F₂ + GeH₃⁻ + 3 H₂O", "free_energy_at_25_C_kJ_per_mol": {"ωB97M-V": 30.0, "PBE0-D3(BJ)": 46.7, "r²SCAN-D4": 37.0, "LC-ωPBE-D3(BJ)": 59.5, "ωB97M-V in C-PCM": 19.8}, "energy_without_thermal_terms_by_ωB97M-V_kJ_per_mol": -25.7, "centre": "Si2", "centre's_charge": 1.33, "centre's_neighbours": [{"atoms": "Si2–Ge4", "group": "GeH₃, which leaves", "length_ang": 3.977, "bond_order": 0, "charge": -0.4}, {"atoms": "Si2–F1", "group": "F", "length_ang": 1.64, "bond_order": 0.59, "charge": -0.6, "hydrogen_bonds_accepted": 0, "angle_from_the_leaving_atom": 94}, {"atoms": "Si2–Ge3", "group": "GeH₃", "length_ang": 2.381, "bond_order": 0.95, "charge": 0.18, "angle_from_the_leaving_atom": 74}, {"atoms": "Si2–F5", "group": "F", "length_ang": 1.63, "bond_order": 0.61, "charge": -0.59, "hydrogen_bonds_accepted": 0, "angle_from_the_leaving_atom": 163}, {"atoms": "Si2–H9", "group": "H", "length_ang": 1.468, "bond_order": 0.88, "charge": -0.18, "angle_from_the_leaving_atom": 58}]}, {"point": "held point 2", "what": "No lower saddle was found for this part, in which Si2–O8 forms. In its place this is the structure relaxed with Si2–O8 held apart, from which DFT falls to the bonded side when it's let go.", "force_left_on_that_bond_eV_per_ang": 0.06, "free_energy_at_25_C_kJ_per_mol": {"ωB97M-V": 35.6, "PBE0-D3(BJ)": 51.3, "r²SCAN-D4": 43.5, "LC-ωPBE-D3(BJ)": 65.2, "ωB97M-V in C-PCM": 29.4}, "energy_without_thermal_terms_by_ωB97M-V_kJ_per_mol": -19.8, "centre": "Si2", "centre's_charge": 1.33, "centre's_neighbours": [{"atoms": "Si2–Ge4", "group": "GeH₃, which leaves", "length_ang": 3.753, "bond_order": 0.04, "charge": -0.38}, {"atoms": "Si2–F1", "group": "F", "length_ang": 1.632, "bond_order": 0.61, "charge": -0.59, "hydrogen_bonds_accepted": 0, "angle_from_the_leaving_atom": 160}, {"atoms": "Si2–Ge3", "group": "GeH₃", "length_ang": 2.385, "bond_order": 0.95, "charge": 0.18, "angle_from_the_leaving_atom": 81}, {"atoms": "Si2–F5", "group": "F", "length_ang": 1.628, "bond_order": 0.61, "charge": -0.59, "hydrogen_bonds_accepted": 0, "angle_from_the_leaving_atom": 92}, {"atoms": "Si2–O8", "group": "OH₂", "length_ang": 3.368, "bond_order": 0.03, "charge": -0.85, "hydrogen_bonds_accepted": 0, "angle_from_the_leaving_atom": 88}, {"atoms": "Si2–H9", "group": "H", "length_ang": 1.47, "bond_order": 0.88, "charge": -0.18, "angle_from_the_leaving_atom": 55}], "other_imaginary_modes_counted_as_real_per_cm": ["12i"]}, {"point": "intermediate 3", "what": "an intermediate with the bond broken and a new group on the centre", "molecules": "GeSiH₆OF₂ + GeH₃⁻ + 2 H₂O", "free_energy_at_25_C_kJ_per_mol": {"ωB97M-V": 32.9, "PBE0-D3(BJ)": 44.4, "r²SCAN-D4": 33.9, "LC-ωPBE-D3(BJ)": 60.7, "ωB97M-V in C-PCM": 21.8}, "energy_without_thermal_terms_by_ωB97M-V_kJ_per_mol": -35.1, "centre": "Si2", "centre's_charge": 1.35, "centre's_neighbours": [{"atoms": "Si2–Ge4", "group": "GeH₃, which leaves", "length_ang": 5.669, "bond_order": 0, "charge": -0.39}, {"atoms": "Si2–F1", "group": "F", "length_ang": 1.646, "bond_order": 0.59, "charge": -0.6, "hydrogen_bonds_accepted": 0, "angle_from_the_leaving_atom": 105}, {"atoms": "Si2–Ge3", "group": "GeH₃", "length_ang": 2.393, "bond_order": 0.92, "charge": 0.14, "angle_from_the_leaving_atom": 47}, {"atoms": "Si2–F5", "group": "F", "length_ang": 1.7, "bond_order": 0.51, "charge": -0.65, "hydrogen_bonds_accepted": 0, "angle_from_the_leaving_atom": 143}, {"atoms": "Si2–O6", "group": "OH₂", "length_ang": 1.993, "bond_order": 0.35, "charge": -0.74, "hydrogen_bonds_accepted": 0, "angle_from_the_leaving_atom": 43}, {"atoms": "Si2–H9", "group": "H", "length_ang": 1.476, "bond_order": 0.87, "charge": -0.21, "angle_from_the_leaving_atom": 106}]}, {"point": "saddle 2", "what": "Between the two ends of its descents, H17 moves from O6 to Ge4.", "unstable_mode_per_cm": "1165i", "that_mode_mostly_changes": ["O6–H17", "Ge4–H17"], "free_energy_at_25_C_kJ_per_mol": {"ωB97M-V": 34.8, "PBE0-D3(BJ)": 42.9, "r²SCAN-D4": 25.0, "LC-ωPBE-D3(BJ)": 55.1, "ωB97M-V in C-PCM": 20.1}, "energy_without_thermal_terms_by_ωB97M-V_kJ_per_mol": -17.8, "centre": "Si2", "centre's_charge": 1.33, "centre's_neighbours": [{"atoms": "Si2–Ge4", "group": "GeH₃, which leaves", "length_ang": 4.275, "bond_order": 0, "charge": -0.15}, {"atoms": "Si2–F1", "group": "F", "length_ang": 1.736, "bond_order": 0.46, "charge": -0.67, "hydrogen_bonds_accepted": 0, "angle_from_the_leaving_atom": 138}, {"atoms": "Si2–Ge3", "group": "GeH₃", "length_ang": 2.4, "bond_order": 0.9, "charge": 0.13, "angle_from_the_leaving_atom": 133}, {"atoms": "Si2–F5", "group": "F", "length_ang": 1.676, "bond_order": 0.55, "charge": -0.59, "hydrogen_bonds_accepted": 1, "angle_from_the_leaving_atom": 76}, {"atoms": "Si2–O6", "group": "OH₂", "length_ang": 1.832, "bond_order": 0.49, "charge": -0.79, "hydrogen_bonds_accepted": 0, "angle_from_the_leaving_atom": 40}, {"atoms": "Si2–H9", "group": "H", "length_ang": 1.48, "bond_order": 0.86, "charge": -0.21, "angle_from_the_leaving_atom": 63}], "other_changing_bonds": [{"atoms": "Ge4–H17", "length_ang": 1.876, "bond_order": 0.52}, {"atoms": "O6–H17", "length_ang": 1.225, "bond_order": 0.4}], "other_imaginary_modes_counted_as_real_per_cm": ["57i"]}, {"point": "the products' complex", "molecules": "GeSiH₅OF₂⁻ + GeH₄ + 2 H₂O", "free_energy_at_25_C_kJ_per_mol": {"ωB97M-V": -84.4, "PBE0-D3(BJ)": -59.7, "r²SCAN-D4": -76.7, "LC-ωPBE-D3(BJ)": -69.7, "ωB97M-V in C-PCM": -89.4}, "energy_without_thermal_terms_by_ωB97M-V_kJ_per_mol": -148.2, "centre": "Si2", "centre's_charge": 1.36, "centre's_neighbours": [{"atoms": "Si2–Ge4", "group": "GeH₄, which leaves", "length_ang": 4.551, "bond_order": 0, "charge": 0.39}, {"atoms": "Si2–F1", "group": "F", "length_ang": 1.748, "bond_order": 0.46, "charge": -0.68, "hydrogen_bonds_accepted": 0}, {"atoms": "Si2–Ge3", "group": "GeH₃", "length_ang": 2.405, "bond_order": 0.88, "charge": 0.1}, {"atoms": "Si2–F5", "group": "F", "length_ang": 1.779, "bond_order": 0.41, "charge": -0.64, "hydrogen_bonds_accepted": 1}, {"atoms": "Si2–O7", "group": "OH", "length_ang": 1.694, "bond_order": 0.68, "charge": -0.88, "hydrogen_bonds_accepted": 1}, {"atoms": "Si2–H9", "group": "H", "length_ang": 1.486, "bond_order": 0.85, "charge": -0.23}]}], "barrier": {"at_25_C_kJ_per_mol": {"ωB97M-V": 36.7, "PBE0-D3(BJ)": 51.6, "r²SCAN-D4": 43.5, "LC-ωPBE-D3(BJ)": 65.2, "ωB97M-V in C-PCM": 40.5}, "range_over_the_methods_kJ_per_mol": 28.5, "that_range_as_percent_of_ωB97M-V's_barrier": 78, "by_ωB97M-V_it_runs": "from the separate reactants to saddle 1", "its_parts_by_ωB97M-V_kJ_per_mol": {"energy_in_a_vacuum": -91.5, "the_continuum": 69.2, "zero_point_energy": 3.9, "thermal_enthalpy": 0.7, "minus_T_times_entropy": 54.4}, "the_same_rise_by_the_structures'_B3LYP-D4_kJ_per_mol": 65.5}, "rates": [{"celsius": 25, "barrier_by_ωB97M-V_kJ_per_mol": 36.7, "log10_of_the_rate_per_second_with_1_mol_per_L_of_etchant": {"ωB97M-V": 6.4, "PBE0-D3(BJ)": 3.8, "r²SCAN-D4": 5.2, "LC-ωPBE-D3(BJ)": 1.4, "ωB97M-V in C-PCM": 5.7}, "log10_of_the_dilute_rate_constant_from_the_separate_reactants_by_ωB97M-V_L_per_mol_s": 6.4}, {"celsius": 80, "barrier_by_ωB97M-V_kJ_per_mol": 46.7, "log10_of_the_rate_per_second_with_1_mol_per_L_of_etchant": {"ωB97M-V": 6.0, "PBE0-D3(BJ)": 3.8, "r²SCAN-D4": 5.0, "LC-ωPBE-D3(BJ)": 1.8, "ωB97M-V in C-PCM": 5.4}}], "another_path": {"mechanism": "associative: the centre takes a new group, and the bond breaks afterwards", "points": ["the reactants' complex", "held point 1", "intermediate 1", "saddle 1", "intermediate 2", {"point": "saddle 3", "what": "Between the two ends of its descents, Si2–O6 forms and H17 moves from O6 to Ge4.", "unstable_mode_per_cm": "908i", "that_mode_mostly_changes": ["O6–H17", "Ge4–H17"], "free_energy_at_25_C_kJ_per_mol": {"ωB97M-V": 42.7, "PBE0-D3(BJ)": 51.3, "r²SCAN-D4": 36.9, "LC-ωPBE-D3(BJ)": 62.5, "ωB97M-V in C-PCM": 34.3}, "energy_without_thermal_terms_by_ωB97M-V_kJ_per_mol": -14.0, "centre": "Si2", "centre's_charge": 1.34, "centre's_neighbours": [{"atoms": "Si2–Ge4", "group": "GeH₃, which leaves", "length_ang": 4.396, "bond_order": 0, "charge": -0.17}, {"atoms": "Si2–F1", "group": "F", "length_ang": 1.65, "bond_order": 0.58, "charge": -0.61, "hydrogen_bonds_accepted": 0, "angle_from_the_leaving_atom": 67}, {"atoms": "Si2–Ge3", "group": "GeH₃", "length_ang": 2.395, "bond_order": 0.91, "charge": 0.14, "angle_from_the_leaving_atom": 74}, {"atoms": "Si2–F5", "group": "F", "length_ang": 1.71, "bond_order": 0.49, "charge": -0.65, "hydrogen_bonds_accepted": 0, "angle_from_the_leaving_atom": 143}, {"atoms": "Si2–O6", "group": "OH₂", "length_ang": 1.949, "bond_order": 0.39, "charge": -0.74, "hydrogen_bonds_accepted": 1, "angle_from_the_leaving_atom": 38}, {"atoms": "Si2–H9", "group": "H", "length_ang": 1.479, "bond_order": 0.86, "charge": -0.21, "angle_from_the_leaving_atom": 123}], "other_changing_bonds": [{"atoms": "Ge4–H17", "length_ang": 1.907, "bond_order": 0.48}, {"atoms": "O6–H17", "length_ang": 1.195, "bond_order": 0.44}]}, "the products' complex"], "barrier_at_25_C_kJ_per_mol": {"ωB97M-V": 42.7, "PBE0-D3(BJ)": 51.6, "r²SCAN-D4": 41.9, "LC-ωPBE-D3(BJ)": 64.4, "ωB97M-V in C-PCM": 40.5}}, "other_minima": [{"point": "intermediate 4", "what": "an adduct", "molecules": "Ge₂SiH₉OF + F⁻ + 2 H₂O", "free_energy_at_25_C_kJ_per_mol": {"ωB97M-V": 31.3, "PBE0-D3(BJ)": 35.1, "r²SCAN-D4": 32.6, "LC-ωPBE-D3(BJ)": 34.6, "ωB97M-V in C-PCM": 32.2}, "energy_without_thermal_terms_by_ωB97M-V_kJ_per_mol": -35.6, "centre": "Si2", "centre's_charge": 0.8, "centre's_neighbours": [{"atoms": "Si2–Ge4", "group": "GeH₃, which leaves", "length_ang": 2.391, "bond_order": 0.96, "charge": 0.2}, {"atoms": "Si2–F1", "group": "F", "length_ang": 1.689, "bond_order": 0.52, "charge": -0.64, "hydrogen_bonds_accepted": 0, "angle_from_the_leaving_atom": 101}, {"atoms": "Si2–Ge3", "group": "GeH₃", "length_ang": 2.391, "bond_order": 0.96, "charge": 0.21, "angle_from_the_leaving_atom": 118}, {"atoms": "Si2–O6", "group": "OH₂", "length_ang": 2.434, "bond_order": 0.17, "charge": -0.78, "hydrogen_bonds_accepted": 0, "angle_from_the_leaving_atom": 82}, {"atoms": "Si2–H9", "group": "H", "length_ang": 1.479, "bond_order": 0.92, "charge": -0.15, "angle_from_the_leaving_atom": 117}]}], "net_reaction": {"about": "That bond's reaction with the neutral reagent, between separate molecules in the continuum with no explicit water, each at 1 mol/L but for water, which is pure. Against eight measured equilibria, ωB97M-V's net reactions are 28 kJ/mol (109%) too favourable for the four in which HF replaces a borate's OH, and 6 (47%) off on average for the rest. Against the NBS tables (Wagman et al., J. Phys. Chem. Ref. Data 11, Suppl. 2, 1982), ωB97M-V in SMD hydrates a lone HF 14 kJ/mol (43%) too weakly, and a water 4 kJ/mol (16%) too strongly, which by itself makes the side with HF too high.", "smiles": "F + F[SiH]([GeH3])[GeH3] >> F[SiH](F)[GeH3] + [GeH4]", "free_energy_at_25_C_kJ_per_mol": {"ωB97M-V": -124.9, "PBE0-D3(BJ)": -106.2, "r²SCAN-D4": -122.2, "LC-ωPBE-D3(BJ)": -114.4, "CCSD(T)": -120.6, "ωB97M-V in C-PCM": -125.7}, "energy_without_thermal_terms_by_ωB97M-V_kJ_per_mol": -117.1}, "other_saddles_or_held_points": {"about": "These are the structures' own B3LYP-D4 energies, with no thermal terms, above the reactants' complex. None is on the paths above.", "list": [{"between": ["the reactants' complex", "intermediate 4"], "is_a_saddle": false, "energy_kJ_per_mol": 6.8, "changing_bonds_ang": ["Si–O 3.37"]}, {"between": ["the products' complex", "an intermediate with the bond broken and a new group on the centre"], "is_a_saddle": true, "energy_kJ_per_mol": 24.7, "changing_bonds_ang": ["Ge–H 1.98", "O–H 1.14"]}, {"between": ["intermediate 1", "an adduct"], "is_a_saddle": true, "energy_kJ_per_mol": 26.9, "changing_bonds_ang": ["Si–O 2.33"]}, {"between": ["intermediate 3", "intermediate 1"], "is_a_saddle": true, "energy_kJ_per_mol": 36.9, "changing_bonds_ang": ["Si–Ge 3.55", "Si–O 3.04"]}, {"between": ["intermediate 3", "an intermediate with the bond broken and a new group on the centre"], "is_a_saddle": true, "energy_kJ_per_mol": 50.0, "changing_bonds_ang": ["O–H 1.32", "O–H 1.12"]}]}, "starts_in_the_search": 8286, "series": ["Si(GeH₃)–GeH₃, with H or F on the centre, in which what changes is the number of F groups on the centre", "SiH(GeH₃)F–GeH₃ with each etchant"], "structures_ang": {"the separate cluster": ["F -0.341 1.748 -1.459", "Si 0.264 0.346 -0.837", "Ge -1.561 -1.177 -0.564", "Ge 1.387 0.869 1.210", "H 1.224 -0.150 -1.858", "H -1.018 -2.527 -0.054", "H -2.564 -0.625 0.467", "H -2.293 -1.404 -1.901", "H 2.007 -0.420 1.783", "H 0.388 1.438 2.236", "H 2.507 1.903 0.978"], "the reactants' complex": ["F 2.097 0.745 -2.038", "Si 0.962 0.081 -1.006", "Ge 2.132 -1.693 0.082", "Ge -0.833 -0.518 -2.464", "F -1.418 1.190 2.100", "O -0.768 -0.870 0.723", "O 1.025 1.201 3.030", "O -2.199 2.591 0.048", "H 0.662 1.226 -0.121", "H 1.401 -3.038 -0.100", "H 2.263 -1.422 1.596", "H 3.561 -1.851 -0.490", "H -0.429 -0.343 -3.946", "H -2.075 0.364 -2.206", "H -1.250 -1.987 -2.253", "H -1.572 -1.291 0.386", "H -1.080 -0.083 1.261", "H 0.094 1.213 2.675", "H 1.442 0.446 2.587", "H -2.120 1.978 -0.699", "H -1.893 2.062 0.836"], "held point 1": ["F -1.903 2.761 -0.436", "Si -0.918 1.446 -0.246", "Ge -0.757 1.088 2.116", "Ge -1.976 -0.345 -1.433", "F 1.486 -0.777 -0.140", "O 1.670 -0.599 -2.716", "O 0.505 -2.914 0.929", "O 2.949 0.963 1.099", "H 0.364 1.866 -0.857", "H -2.096 1.488 2.772", "H -0.476 -0.389 2.440", "H 0.361 1.952 2.737", "H -1.622 -1.710 -0.818", "H -3.506 -0.159 -1.354", "H -1.568 -0.355 -2.921", "H 0.775 -0.441 -3.047", "H 1.568 -0.662 -1.724", "H -0.445 -2.880 0.742", "H 0.868 -2.079 0.516", "H 2.363 1.443 1.702", "H 2.358 0.303 0.639"], "intermediate 1": ["F 0.099 -0.829 -3.384", "Si -0.379 -0.244 -1.810", "Ge 1.141 -1.666 -0.617", "Ge 0.252 2.024 -2.258", "F -0.948 0.386 -0.097", "O 0.735 1.514 1.693", "O -0.386 -0.157 3.684", "O -2.027 -1.328 1.687", "H -1.786 -0.678 -2.001", "H 0.401 -2.645 0.329", "H 2.096 -0.847 0.286", "H 2.036 -2.533 -1.537", "H 1.470 2.446 -1.402", "H 0.643 2.281 -3.735", "H -0.878 3.025 -1.913", "H 1.612 1.179 1.452", "H -0.996 -0.634 3.080", "H 0.080 0.460 3.079", "H 0.141 1.145 1.000", "H -1.627 -2.183 1.465", "H -1.678 -0.716 0.999"], "saddle 1": ["F -0.603 -0.317 2.726", "Si -0.367 0.455 1.310", "Ge 1.931 0.345 0.689", "Ge -0.013 -2.935 0.632", "F -0.648 2.005 1.771", "O -0.556 -0.957 -2.129", "O -2.100 3.443 -0.513", "O -0.222 1.698 -1.534", "H -1.500 0.118 0.440", "H 2.130 -0.219 -0.723", "H 2.522 1.774 0.744", "H 2.691 -0.533 1.702", "H 0.300 -4.293 -0.155", "H -1.277 -3.513 1.423", "H 1.031 -3.213 1.807", "H -0.368 -1.467 -1.298", "H 0.091 -1.294 -2.768", "H -1.940 3.341 0.438", "H -1.449 2.829 -0.922", "H 0.657 1.980 -1.825", "H -0.310 0.754 -1.817"], "intermediate 2": ["F -0.550 0.135 3.056", "Si -0.285 0.643 1.520", "Ge 2.036 0.341 1.087", "Ge 0.057 -3.036 0.048", "F -0.621 2.229 1.686", "O -0.111 -0.807 -2.492", "O -2.525 2.777 -1.101", "O -0.088 1.479 -1.036", "H -1.367 0.022 0.745", "H 2.723 -0.307 2.307", "H 2.265 -0.542 -0.149", "H 2.675 1.723 0.840", "H 0.159 -2.175 1.399", "H 1.380 -3.887 0.362", "H -0.940 -4.125 0.675", "H -0.105 -1.534 -1.807", "H -0.950 -0.926 -2.964", "H -2.706 2.992 -0.174", "H -1.648 2.326 -1.082", "H 0.679 2.005 -1.308", "H -0.077 0.667 -1.610"], "held point 2": ["F -1.292 2.671 1.014", "Si -1.394 1.045 1.114", "Ge -1.503 0.178 -1.104", "Ge -0.420 -2.503 1.854", "F -2.832 0.866 1.857", "O 2.306 -1.176 0.313", "O 1.448 1.968 -2.873", "O 1.714 1.535 -0.085", "H -0.349 0.646 2.068", "H -2.822 -0.597 -1.278", "H -0.318 -0.754 -1.388", "H -1.486 1.349 -2.110", "H -0.811 -2.252 3.388", "H -1.314 -3.826 1.714", "H -1.580 -1.533 1.299", "H 1.905 0.581 0.048", "H 1.566 -1.642 0.787", "H 0.526 1.752 -3.088", "H 1.969 1.325 -3.379", "H 3.069 -1.277 0.904", "H 1.618 1.644 -1.055"], "intermediate 3": ["F 0.432 -2.336 2.510", "Si 0.311 -0.695 2.522", "Ge -1.589 0.228 1.398", "Ge -0.641 0.713 -2.887", "F -0.389 -0.687 4.071", "O 1.283 -0.822 0.787", "O 1.891 1.552 -0.249", "O 0.100 -2.113 -1.201", "H 1.497 0.076 2.945", "H -1.186 1.391 0.468", "H -2.269 -0.842 0.516", "H -2.653 0.760 2.385", "H -2.053 1.441 -2.690", "H 0.190 1.961 -2.294", "H -0.461 1.192 -4.405", "H 2.778 1.591 -0.639", "H 1.543 0.063 0.394", "H -0.747 -2.468 -0.888", "H 1.280 1.677 -1.006", "H 0.839 -1.341 0.047", "H -0.156 -1.341 -1.783"], "saddle 2": ["F -0.932 -2.783 -1.229", "Si -0.809 -1.120 -0.746", "Ge 0.716 -0.740 -2.560", "Ge -2.535 1.481 2.174", "F -0.122 -1.615 0.700", "O -0.725 0.624 -0.193", "O 1.799 1.541 0.279", "O 2.600 -0.980 1.054", "H -2.282 -0.987 -0.750", "H 0.117 -1.204 -3.910", "H 2.005 -1.577 -2.359", "H 1.165 0.728 -2.752", "H -3.563 2.662 1.973", "H -1.851 1.969 3.510", "H -3.513 0.397 2.776", "H 2.185 1.755 -0.584", "H -1.437 0.968 0.743", "H 3.099 -1.441 0.361", "H 2.203 0.675 0.531", "H 0.179 1.005 -0.020", "H 1.701 -1.357 1.002"], "the products' complex": ["F 0.204 -2.589 0.827", "Si 0.247 -1.765 -0.713", "Ge 2.193 -0.504 -0.075", "Ge -1.183 0.665 2.860", "F 0.279 -0.940 -2.289", "O -1.782 1.600 -0.908", "O -1.301 -1.121 -0.466", "O 0.414 1.727 -2.733", "H 0.357 -3.064 -1.425", "H 1.999 1.026 -0.232", "H 3.409 -0.849 -0.977", "H 2.673 -0.730 1.381", "H -2.020 -0.571 2.488", "H -2.003 1.938 2.590", "H 0.105 0.690 2.025", "H -1.647 0.643 -0.728", "H -1.063 1.808 -1.540", "H -1.665 -1.349 0.403", "H 1.182 2.037 -2.230", "H -0.825 0.599 4.357", "H 0.427 0.751 -2.614"], "saddle 3": ["F 1.415 -2.096 1.818", "Si -0.185 -1.710 1.700", "Ge -0.823 0.586 1.942", "Ge 2.353 0.580 -1.065", "F -0.450 -2.043 3.356", "O 0.107 -1.377 -0.198", "O -0.883 2.200 -2.397", "O -2.094 -0.136 -1.453", "H -1.064 -2.815 1.261", "H -2.348 0.728 1.720", "H -0.133 1.537 0.943", "H -0.532 1.101 3.370", "H 3.510 0.141 -2.049", "H 3.234 1.232 0.073", "H 1.918 1.913 -1.806", "H -2.670 0.117 -0.715", "H 0.980 -0.633 -0.535", "H -1.344 -0.606 -1.025", "H 0.055 2.088 -2.165", "H 0.271 -2.187 -0.713", "H -1.315 1.380 -2.060"], "intermediate 4": ["F -3.414 0.443 -0.804", "Si -1.744 0.668 -0.914", "Ge -1.162 -1.431 -1.899", "Ge -1.191 1.021 1.385", "F 2.271 -0.345 0.035", "O 0.627 1.134 -1.214", "O 1.357 -2.618 0.898", "O 2.710 1.298 2.012", "H -1.720 1.859 -1.791", "H -1.343 -2.554 -0.852", "H -2.127 -1.748 -3.066", "H 0.280 -1.510 -2.433", "H -0.389 -0.169 1.946", "H -2.469 1.169 2.243", "H -0.341 2.295 1.583", "H 1.280 0.542 -0.722", "H 0.828 2.035 -0.918", "H 1.685 -1.742 0.552", "H 0.472 -2.716 0.519", "H 1.848 1.707 2.177", "H 2.541 0.662 1.263"]}, "run_times": ["search by a learned potential (OrbMol-v2) plus a model of solvation, 3 runs (10 to 21 atoms): 18 to 1,344 s each on 16 vCPUs (AMD EPYC, Intel Xeon).", "convergence of saddles, with the descents to their ends, by B3LYP-D4 in C-PCM water, in PySCF, 14 runs (21 atoms): 64 to 1,638 s each on 8 vCPUs (AMD EPYC, Intel Xeon).", "relaxation of the lowest candidates by B3LYP-D4 in C-PCM water, in PySCF, 6 runs (21 atoms): 70 to 416 s each on 8 vCPUs (AMD EPYC, Intel Xeon).", "vibrations by B3LYP-D4 in C-PCM water, in PySCF, 11 runs (21 atoms): 389 to 611 s each on 16 vCPUs (AMD EPYC, Intel Xeon).", "def2-TZVPD single points in PySCF, in four functionals in SMD water, and in ωB97M-V also in C-PCM and a vacuum, 20 runs (2 to 21 atoms): 11 to 758 s each on 4 vCPUs (AMD EPYC, Intel Xeon).", "relaxation of the lowest candidates by B3LYP-D4 in C-PCM water, in PySCF, 5 runs (2 to 11 atoms): 12 to 149 s each on 4 vCPUs (AMD EPYC, Intel Xeon).", "vibrations by B3LYP-D4 in C-PCM water, in PySCF, 5 runs (2 to 11 atoms): 7 to 245 s each on 4 vCPUs (AMD EPYC, Intel Xeon).", "search by a learned potential (OrbMol-v2) plus a model of solvation, 3 runs (2 to 8 atoms): 11 to 22 s each on 4 vCPUs (AMD EPYC)."]}